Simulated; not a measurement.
{"formula": "Cs2TlSbCl6", "space_group": "Fm-3m", "property": "refractive index and optical absorption", "method": {"name": "r²SCAN+rVV10 by independent particles, moved to HSE06's gap, without excitons, local fields, phonons or spin–orbit coupling", "program": "dft", "known_error": "In our tests on 54 crystals with direct gaps over 1.2 eV, it missed the refractive index measured below the gap by 3% on average, while Abbe numbers were about a quarter too high, and absorption near the edge was often only half the measured."}, "notes": ["The onsets share the error of HSE06's gap. In our tests on ten halides of Tl or Pb, HSE06 without spin–orbit coupling missed the measured gap by 0.3 eV on average, either way.", "In our tests on five halides of Tl or Pb, HSE06's gap with the coupling was 0.4 to 1.0 eV narrower than the measured one.", "The remaining notes are on the crystal's structure and ground state.", "Without spin–orbit coupling, the gap in r²SCAN+rVV10 of a halide of Tl or Pb is typically about 10% too narrow.", "With spin–orbit coupling a gap in r²SCAN+rVV10 is usually too narrow, so it needn't be nearer the real one than the gap without."], "caution": "Some of these results are doubtful; see the notes after them.", "values": {"refractive_index_at_long_wavelengths": 2.07, "electronic_permittivity": 4.28, "refractive_index_at_589_nm": 2.35, "abbe_number": null, "onset_of_direct_absorption_at_1_per_μm_eV": 1.87, "onset_above_band_gap_eV": 0.02, "onset_of_direct_absorption_at_10_per_μm_eV": 2.75, "direct_absorption_at_589_nm_per_μm": 4.0, "efficiency_of_an_ideal_solar_cell_0.5_μm_thick_by_direct_absorption_percent": 24.9}, "structure": {"cell": {"a": 11.193}, "sites": [["Cs", "8c", 0.25, 0.25, 0.25], ["Tl", "4a", 0, 0, 0], ["Sb", "4b", 0.5, 0.5, 0.5], ["Cl", "24e", 0.2647, 0, 0]], "relaxed_in": "r²SCAN+rVV10", "starting_structure": "a calculated one from the Open Quantum Materials Database"}, "ground_state": {"method": "r²SCAN+rVV10", "program": "dft", "energy_above_hull_meV_per_atom": 35, "magnetic_order": "none"}, "notes_on_the_results": {"notes": ["Every transition is moved up by 0.33 eV, which makes the least direct gap 1.85 eV, as in HSE06. That is also its band gap.", "The transition across r²SCAN+rVV10's least direct gap, at Γ, is allowed: its Kane energy 2|p|²/m is 9.16 eV, as a mean over polarisations. That is summed over the 3 transitions within about 0.03 eV of the lowest.", "Up to 9 eV, the mean ε₂, smoothed by 0.1 eV, has peaks of 3.8 at 3.4 eV, 3.3 at 4.7 eV, 3.2 at 6.1 eV and 2.5 at 8.1 eV.", "Light of 589 nm lies above the direct gap, so the index there is the real part of a complex one, which we haven't tested and which can change fast with the wavelength. The index doesn't rise from 656 nm to 486, where it is 2.37 and 2.35, so it has no Abbe number.", "Sunlight (AM1.5G) offers 18.4 mA/cm² above the band gap of 1.85 eV, of which a film 500 nm thick on a mirror, with no reflection at its front, absorbs 17.5. With only the radiative loss of a perfect absorber with that gap, a film's efficiency would be 24.9%.", "Spin–orbit coupling, which is left out, narrows the least direct gap by 0.64 eV, and may move the onsets by as much. The absorption at 589 nm could then be much stronger. A solar cell's efficiency could be far from this one.", "The remaining notes are on the crystal's structure and ground state.", "Another structure of this formula, one from Alexandria in space group P2_1/c, lies 13 meV per atom below the crystal."]}, "run_times": {"this_property": ["HSE06 single point with band energies (10 atoms, 3×3×3 k-mesh, bands at 1 k-point): 15 s on 16 vCPUs (Intel Xeon).", "r²SCAN+rVV10 single point with independent-particle optics (10 atoms, 4×4×4 k-mesh, 104 bands, k·p interpolation between the k-points): 44 s on 4 vCPUs (Intel Xeon).", "r²SCAN+rVV10 single point with independent-particle optics (10 atoms, 4×4×4 k-mesh, 1 k-point for the optics, 21 empty bands): 37 s on 4 vCPUs (Intel Xeon).", "Together these used 9.4 vCPU-minutes."]}}